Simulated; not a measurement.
{"formula": "Cs3LaAc2Te6", "space_group": "C2/m", "property": "refractive index and optical absorption", "method": {"name": "r²SCAN with spin–orbit coupling, by independent particles, with the shift that would give HSE06's gap without the coupling, and without excitons, local fields or phonons", "program": "dft", "known_error": "In our tests it missed 15 measured gaps of compounds of Tl, Pb or Bi by 0.4 eV on average, mostly too low, and eight refractive indices were 4% too high."}, "notes": ["Each transition is smeared by 0.1 eV, which limits how well an onset is placed.", "r²SCAN misplaces the f levels of La, so the transitions from or to them are unreliable.", "The onsets share the error of HSE06's gap. In our tests on 150 semiconductors to which it gave 1 to 4 eV, HSE06 missed the measured gap by 0.3 eV on average, and was up to about 1 eV too narrow in ionic ones.", "The remaining notes are on the crystal's structure and ground state.", "The gap in r²SCAN+rVV10 is typically 20 to 30% too narrow, by our tests.", "With spin–orbit coupling a gap in r²SCAN+rVV10 is usually too narrow, so it needn't be nearer the real one than the gap without."], "values": {"refractive_index_at_long_wavelengths": 2.34, "electronic_permittivity": 5.46, "refractive_index_at_589_nm": 2.58, "refractive_index_at_589_nm_by_polarisation": {"perpendicular to the ab plane": 2.47, "along b": 2.64, "along a": 2.64}, "birefringence_at_long_wavelengths": 0.099, "birefringence_at_589_nm": 0.174, "abbe_number": null, "onset_of_direct_absorption_at_1_per_μm_eV": 2.52, "onset_above_band_gap_eV": 0.39, "onset_of_direct_absorption_at_10_per_μm_eV": 2.91, "direct_absorption_at_589_nm_per_μm": 0, "efficiency_of_an_ideal_solar_cell_0.5_μm_thick_by_direct_absorption_percent": 9.7}, "structure": {"cell": {"a": 8.352, "b": 14.466, "c": 9.3, "beta": 107.42}, "sites": [["Cs", "2a", 0, 0, 0], ["Cs", "4g", 0, 0.3314, 0], ["La", "2d", 0, 0.5, 0.5], ["Ac", "4h", 0, 0.1664, 0.5], ["Te", "4i", 0.2418, 0, 0.7034], ["Te", "8j", 0.2305, 0.3369, 0.7025]], "relaxed_in": "r²SCAN+rVV10", "starting_structure": "a calculated one from the Alexandria database"}, "ground_state": {"method": "r²SCAN+rVV10", "program": "dft", "energy_above_hull_meV_per_atom": 1, "magnetic_order": "none"}, "notes_on_the_results": {"notes": ["Every transition is moved up by 0.34 eV, which without the coupling would make the least direct gap 2.69 eV, as in HSE06. The coupling narrows r²SCAN's least direct gap by 0.16 eV, to 2.18 eV, which the shift makes 2.52 eV. It narrows r²SCAN's band gap by 0.27 eV, and the same change turns the 2.41 eV in HSE06 into 2.14 eV.", "Up to 10 eV, the mean ε₂, smoothed by 0.1 eV, has peaks of 5.2 at 3.4 eV and 7.9 at 5.9 eV.", "The mean index rises by 0.3705 from 656 to 486 nm, for an Abbe number of 4.3, which doesn't count, since the crystal absorbs at or near those wavelengths.", "Sunlight (AM1.5G) offers 11.7 mA/cm² above the band gap of 2.14 eV, of which a film 500 nm thick on a mirror, with no reflection at its front, absorbs 5.8 by direct transitions. With only the radiative loss of a perfect absorber with that gap, a film's efficiency would be 9.7%. With so indirect a gap a real film also absorbs with a phonon's help, as silicon does, and could be far more efficient.", "Without the coupling, by the same functional and shift, absorption would reach 1 per μm at 2.75 eV, which is 0.34 eV above its band gap of 2.41 eV; the index at 589 nm would be 2.55; a film's efficiency would be 7.0%."]}, "run_times": {"this_property": ["r²SCAN single point, 2 runs (12 atoms): 39 s (3×3×3 k-mesh) and 89 s (84 k-points) on 4 vCPUs (Intel Xeon).", "r²SCAN single point with band energies, 3 runs (12 atoms, 3×3×3 k-mesh): from 14 s (bands at 59 k-points) to 27 s (bands at 34 k-points) on 16 vCPUs, summing to 57 s.", "HSE06 single point with band energies (12 atoms, 18 k-points, bands at 6 k-points): 37 s on 32 vCPUs (Intel Xeon).", "r²SCAN+SOC single point with band energies (12 atoms, 3×3×3 k-mesh, with a search for the band edges over many further k-points): 21 min on 16 vCPUs (Intel Xeon).", "r²SCAN+SOC single point with independent-particle optics (12 atoms, 45 k-points, 360-point k-mesh for the optics, 248 empty bands): 54 min on 32 vCPUs (Intel Xeon).", "r²SCAN single point with independent-particle optics (12 atoms, 45 k-points, 360-point k-mesh for the optics, 124 empty bands): 1.9 min on 16 vCPUs (AMD EPYC).", "r²SCAN single point with independent-particle optics (12 atoms, 32 k-points, 124 empty bands, k·p interpolation between the k-points): 37 min on 4 vCPUs (Intel Xeon).", "Together these used 38 vCPU-hours."]}}